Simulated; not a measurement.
{"formula": "YAgO2", "space_group": "R-3m", "property": "refractive index and optical absorption", "method": {"name": "r²SCAN by independent particles, moved to HSE06's gap, without excitons, local fields, phonons or spin–orbit coupling", "program": "dft", "known_error": "In our tests on 54 crystals with direct gaps over 1.2 eV, it missed the refractive index measured below the gap by 3% on average, while Abbe numbers were about a quarter too high, and absorption near the edge was often only half the measured."}, "notes": ["The onsets share the error of HSE06's gap. In our tests on 80 compounds of Cu or Ag, HSE06 missed the measured gap by 0.35 eV on average, and was usually too narrow.", "Coordinates of k are in the reciprocal axes of the conventional cell.", "The remaining notes are on the crystal's structure and ground state.", "r²SCAN puts Cu's and Ag's filled d levels too high, so such a compound's gap is typically 0.8 to 1.5 eV too narrow, and can close."], "structure": {"cell": {"a": 3.504, "c": 18.614}, "sites": [["Ag", "3a", 0, 0, 0], ["Y", "3b", 0, 0, 0.5], ["O", "6c", 0, 0, 0.1106]], "relaxed_in": "r²SCAN", "starting_structure": "a calculated one from the Open Quantum Materials Database"}, "values": {"refractive_index_at_long_wavelengths": 2.08, "electronic_permittivity": 4.34, "refractive_index_at_589_nm": 2.16, "refractive_index_at_589_nm_by_polarisation": {"across c": 2.19, "along c": 2.1}, "birefringence_at_long_wavelengths": 0.073, "birefringence_at_589_nm": 0.099, "abbe_number": 19, "onset_of_direct_absorption_at_1_per_μm_eV": 4.36, "onset_above_band_gap_eV": 0.54, "onset_of_direct_absorption_at_10_per_μm_eV": 4.43, "direct_absorption_at_589_nm_per_μm": 0, "efficiency_of_an_ideal_solar_cell_0.5_μm_thick_by_direct_absorption_percent": 0.0}, "ground_state": {"method": "r²SCAN", "program": "dft", "energy_above_hull_meV_per_atom": 0, "magnetic_order": "none"}, "notes_on_the_results": {"notes": ["Every transition is moved up by 0.84 eV, which makes the least direct gap 4.36 eV, as in HSE06. The band gap in HSE06 is 3.82 eV, and without phonons nothing is absorbed between the two.", "The transition across r²SCAN's least direct gap, at the zone-boundary point k = (0.5, 0, 0.5), is allowed: its Kane energy 2|p|²/m is 4.06 eV, as a mean over polarisations (5.7 across c and 0.86 along c).", "The polarisations' onsets lie close together: their spread, from where one reaches 1 per μm to where all do, is 0.01 eV.", "Up to 11 eV, the mean ε₂, smoothed, has peaks of 9.3 at 5.1 eV, 4.7 at 6.7 eV and 4.3 at 9.5 eV."]}, "run_times": {"this_property": ["HSE06 single point with band energies (4 atoms, 196 k-points, bands at 3 k-points): 11 s on 16 vCPUs (AMD EPYC).", "r²SCAN single point with independent-particle optics, 2 runs (4 atoms, 256 k-points): 5 s (1 k-point for the optics, 14 empty bands) and 33 s (20 empty bands) on 4 vCPUs (AMD EPYC).", "Together these used 5.5 vCPU-minutes."]}}